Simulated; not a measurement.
{"formula": "GaSb", "crystal": "GaSb", "space_group": "F-43m", "property": "how much a point defect lowers the lattice thermal conductivity", "of": {"defect": "C on Sb's site", "site": "4c (0.25, 0.25, 0.25)", "charge": -1, "unpaired_electrons": 0, "guest's_distance_from_that_site_in_r²SCAN_Å": 0.0, "masses_amu": {"C": 12.0, "Sb": 121.8}, "1e20_per_cm3_as_percent_of_the_atoms": 0.29}, "series": ["Defects on Sb's site in GaSb, at a charge of −1, as scatterers of heat", "C on Sb's site in GaSb, at each charge, as a scatterer of heat", "C on Sb's site in different crystals, at a charge of −1, as a scatterer of heat"], "method": {"programs": "VASP 6.6.1 for the forces, phono3py 4.13 for three-phonon scattering and the Boltzmann equation, FourPhonon 1.3 for four-phonon scattering, and our own scripts for the sum over the three lowest branches, isotope scattering (by Tamura's formula), relaxations, force constants and T-matrix", "steps": ["The defect's spin and starting structure were taken from a separate search of ours in VASP, among several structures. By that search's energies in r²SCAN+rVV10, set against HSE06's band edges, this is its stable charge for Fermi levels from 0.02 to 0.88 eV above the valence-band top, in a gap of 0.88 eV.", "It was relaxed in r²SCAN in supercells of 64 and 216 sites, and from r²SCAN's structure in HSE06 and in PBEsol in 64, each at that method's own lattice constants, in a uniform background charge. Since one k-point can distort a defect in the small supercell, r²SCAN relaxed it there with 4 symmetric ones, and the force that one alone then leaves was taken out of the other two methods' relaxations. Its distances and stretching constants are given for the large supercell in r²SCAN, and for the small one in the other two.", "In each of those, force constants were calculated for the guest and its first neighbours, and for any far-moved or spin-bearing atoms and their neighbours, by moves of ±0.02 Å, with symmetry used for equivalent atoms. HSE06 and PBEsol take the change from the small supercell to the large one from r²SCAN. Further out, to about 12 Å, the change in the force constants comes from the defect's strain and the pure crystal's third-order constants.", "Each phonon's rate of scattering is the T-matrix's, which holds to all orders for one defect in an endless crystal (after Mingo and others, 2010). It's averaged over the defect's orientations, multiplied by the concentration, and added to the phonon's other rates. A rate that is given for a frequency is a weighted mean over the phonons within about 12% of it, each scaled to it as the fourth power (or within about 20% and as the square, for the pure crystal's). So near a sharp resonance it can be far from the rate at that very frequency. Mass and bonds interfere, so their separate parts don't add up to the whole. A resonance here is a frequency at which one scattering channel's phase shift rises through an odd multiple of π/2, where that channel scatters as strongly as it can. It may be sharp or very broad, and is counted only if the shift goes on by at least 0.1π before it falls back. The shifts are found with the crystal's spectrum smoothed over about 0.2% of its highest frequency, so a resonance that needs a sharper feature of that spectrum, such as a flat band's edge, isn't counted. In 200 tests on coarser grids of frequencies and wavevectors, 96% gave the same result within 3%. In the others the lowest resonance moved by up to 60%, or was found on only one grid.", "The pure crystal was relaxed in each method, at 0 K and with no thermal expansion. HSE06's was relaxed in r²SCAN with the hybrid's change in the forces and stress added, as found in a supercell of 64 atoms.", "Its harmonic force constants come from moving each atom by ±0.02 Å, in r²SCAN in a supercell of 216 atoms. HSE06's and PBEsol's are those, plus the method's own difference from r²SCAN in 64 atoms. Each supercell has one k-point, away from Γ, and a cutoff of 420 eV. The host's Ga has its d shell in the PAW core. The dipoles' long-range part has VASP's Born charges in PBEsol, and the electronic permittivity in r²SCAN from our DFT code. It's multiplied by 1.07 in HSE06 and 0.92 in PBEsol, as fitted to their distant force constants.", "Its third- and fourth-order constants were fitted to the forces in small, randomly shaken supercells, in r²SCAN and in PBEsol. HSE06 has no fit of its own. It takes r²SCAN's, with the third order multiplied by 1.07, the ratio of the two methods' cubic forces in one shaken supercell.", "The conductivity is the lattice's alone, with three-phonon, four-phonon and natural isotope scattering, and is a mean over directions unless one is named. Relaxation times were summed over a mesh of 29,791 wavevectors, except in the three lowest branches, which our own script summed over 6,000 distinct ones that crowd towards Γ. There the three- and four-phonon rates are interpolated, with the three-phonon ones near Γ calculated on meshes two and four times as fine. For longer waves than were calculated, both are taken to fall as the square of the frequency. What the full solution of the Boltzmann equation adds to the relaxation times' result was taken from a mesh of 9,261 wavevectors, and the tunnelling between branches was added."], "known_error": "This method missed our pass mark against measurements at 300 K. For 11 impurities that give few free carriers, r²SCAN's added thermal resistivity is typically off by a factor of 1.6, either way, where the mark was 1.5. The worst three are off by 2.5 to 3, and the conductivity itself typically by 22%. Of 21 pairs of their samples that differ clearly, 15 are in the right order. A twelfth impurity gave no result. It's much worse for dopants that give free carriers. For five in Si, 3C-SiC and GaN, the measured added resistivity is typically four times r²SCAN's, and can be far more, probably because the carriers' own scattering is left out. So these values aren't those of a crystal with that many free carriers. The change in the force constants is cut off beyond the nearest atoms, in every method alike. Against r²SCAN's own forces for a frozen sound wave, on ten dopants, that put the bonds' part of the scattering off by about 10% in the middle of the acoustic band, and by a typical factor of 1.5 (2.7 at worst) at the lowest frequencies tested, either way. Against published calculations of 12 defects, r²SCAN's added resistivity is within 40% for nine. For three shallow dopants it's about two to four times smaller than theirs, which we haven't explained."}, "results": {"r²SCAN": {"mean_conductivity_at_300_K_without_free_carriers_W_per_m_K": {"pure": 36.0, "1e17 per cm³": 35.9, "1e18 per cm³": 35.6, "1e19 per cm³": 33.0, "1e20 per cm³": 21.7, "1e21 per cm³": 8.75}, "defects_per_cm3_that_lower_it_by": {"a tenth": 1.2e+19, "half": 1.8e+20}, "with_1e20_defects_per_cm3": {"fall_at_300_K_percent": 40, "added_thermal_resistivity_at_300_K_m_K_per_kW": 18, "conductivity_at_300_K_with_part_of_the_scattering_W_per_m_K": {"the change of mass alone": 26.7, "the change of the bonds alone": 24.8}, "other_conductivities_W_per_m_K": {"at 200 K": {"pure": 58.8, "with_defects": 30.0}, "at 400 K": {"pure": 25.2, "with_defects": 17.0}, "at 600 K": {"pure": 15.2, "with_defects": 11.6}, "with boundaries that limit free paths to 20 nm, at 300 K": {"pure": 4.6, "with_defects": 3.3}, "with boundaries that limit free paths to 100 nm, at 300 K": {"pure": 11.0, "with_defects": 6.66}, "with boundaries that limit free paths to 1000 nm, at 300 K": {"pure": 23.4, "with_defects": 13.6}}, "below_which_half_of_the_heat_is_carried_by_relaxation_times_at_300_K": {"frequency_THz": {"pure": 1.2}, "free_path_nm": {"pure": 530}}, "mean_scattering_rates_of_phonons_at_300_K_per_ns": {"0.5 THz": {"by_the_defects": 0.063, "by_their_mass_alone": 0.043, "by_their_bonds_alone": 0.021, "in_the_pure_crystal": 1.8}, "1 THz": {"by_the_defects": 1.4, "by_their_mass_alone": 0.73, "by_their_bonds_alone": 0.77, "in_the_pure_crystal": 2.5}, "1.5 THz": {"by_the_defects": 21, "by_their_mass_alone": 6.4, "by_their_bonds_alone": 16, "in_the_pure_crystal": 15}, "2 THz": {"by_the_defects": 99, "by_their_mass_alone": 30, "by_their_bonds_alone": 91, "in_the_pure_crystal": 44}}}, "lowest_resonance": {"frequency_THz": 2.6}, "the_guest's_neighbours": [{"to": "4 Ga", "distance_Å": 2.08, "stretching_constant_eV_per_Å2": 5.9}], "Sb's_neighbours_in_the_pure_crystal": [{"to": "4 Ga", "distance_Å": 2.66, "stretching_constant_eV_per_Å2": 5.1}], "principal_stiffnesses_against_moving_that_atom_alone_eV_per_Å2": {"C": [12.2, 12.2, 12.2], "Sb in the pure crystal": [9.4, 9.4, 9.4]}}, "PBEsol": {"mean_conductivity_at_300_K_without_free_carriers_W_per_m_K": {"pure": 29.6, "1e17 per cm³": 29.5, "1e18 per cm³": 29.3, "1e19 per cm³": 27.2, "1e20 per cm³": 18.2, "1e21 per cm³": 7.89}, "defects_per_cm3_that_lower_it_by": {"a tenth": 1.3e+19, "half": 1.9e+20}, "with_1e20_defects_per_cm3": {"fall_at_300_K_percent": 38, "added_thermal_resistivity_at_300_K_m_K_per_kW": 21, "conductivity_at_300_K_with_part_of_the_scattering_W_per_m_K": {"the change of mass alone": 22.4, "the change of the bonds alone": 20.5}, "other_conductivities_W_per_m_K": {"at 200 K": {"pure": 49.8, "with_defects": 25.8}, "at 400 K": {"pure": 20.4, "with_defects": 14.0}, "at 600 K": {"pure": 11.8, "with_defects": 9.29}, "with boundaries that limit free paths to 20 nm, at 300 K": {"pure": 4.13, "with_defects": 2.98}, "with boundaries that limit free paths to 100 nm, at 300 K": {"pure": 9.46, "with_defects": 5.82}, "with boundaries that limit free paths to 1000 nm, at 300 K": {"pure": 19.6, "with_defects": 11.5}}, "below_which_half_of_the_heat_is_carried_by_relaxation_times_at_300_K": {"frequency_THz": {"pure": 1.2}, "free_path_nm": {"pure": 420}}, "mean_scattering_rates_of_phonons_at_300_K_per_ns": {"0.5 THz": {"by_the_defects": 0.076, "by_their_mass_alone": 0.052, "by_their_bonds_alone": 0.026, "in_the_pure_crystal": 1.9}, "1 THz": {"by_the_defects": 2.0, "by_their_mass_alone": 0.94, "by_their_bonds_alone": 1.1, "in_the_pure_crystal": 3.7}, "1.5 THz": {"by_the_defects": 35, "by_their_mass_alone": 8.7, "by_their_bonds_alone": 32, "in_the_pure_crystal": 24}, "2 THz": {"by_the_defects": 97, "by_their_mass_alone": 33, "by_their_bonds_alone": 87, "in_the_pure_crystal": 53}}}, "lowest_resonance": {"frequency_THz": 2.4}, "the_guest's_neighbours": [{"to": "4 Ga", "distance_Å": 2.09, "stretching_constant_eV_per_Å2": 5.8}], "Sb's_neighbours_in_the_pure_crystal": [{"to": "4 Ga", "distance_Å": 2.65, "stretching_constant_eV_per_Å2": 5.1}], "principal_stiffnesses_against_moving_that_atom_alone_eV_per_Å2": {"C": [12.2, 12.2, 12.2], "Sb in the pure crystal": [9.0, 9.0, 9.0]}}}, "structure": {"host": {"cell_in_Å": {"r²SCAN": {"a": 6.136}, "PBEsol": {"a": 6.127}}, "sites_in_r²SCAN": [["Ga", "4a", 0.0, 0.0, 0.0], ["Sb", "4c", 0.25, 0.25, 0.25]], "starting_structure": "a calculated one from the Materials Project"}, "the_guest's_place_in_r²SCAN_as_fractions_of_the_cell": [0.25, 0.249, 0.25], "nearby_atoms_in_r²SCAN_in_Å_from_the_guest_with_x_along_a_and_y_in_the_plane_of_a_and_b": [["C", 0.0, 0.0, 0.0], ["Ga", -1.2, -1.2, -1.2], ["Ga", 1.2, 1.2, -1.2], ["Ga", 1.2, -1.2, 1.2], ["Ga", -1.2, 1.2, 1.2], ["Sb", 2.96, 2.96, -0.01], ["Sb", -2.96, -2.96, -0.02], ["Sb", -2.96, -0.01, -2.96], ["Sb", 0.01, 2.96, -2.96], ["Sb", 2.96, -0.01, 2.96], ["Sb", 0.02, -2.96, 2.96], ["Sb", 2.96, -2.95, 0.01], ["Sb", -0.02, -2.95, -2.96], ["Sb", 2.96, 0.01, -2.96], ["Sb", -2.95, 2.96, 0.01], ["Sb", -2.96, 0.02, 2.96], ["Sb", -0.01, 2.96, 2.95]]}, "notes": {"on all the methods": ["These values are for this defect alone, spread at random, with no clusters or precipitates. The higher concentrations may be far more than the crystal can dissolve.", "A charged defect comes with free carriers or with other defects that balance its charge, and their own scattering is left out, as is any heat that carriers conduct. For a shallow dopant, the free carriers can scatter more than the dopant does.", "The charge's pull on the ions is included only within the supercell. In 16 tests in r²SCAN, carrying it on to 11 Å by Coulomb's law typically raised the added resistivity by about 10% (from −4 to +21%), so it's probably a little low here, unless other charges screen that pull. The rates at the lowest frequencies typically rose by half, and at most nearly threefold, while some others fell. In 56 more tests it moved the lowest resonance by over 10% in about a tenth, and at most by a factor of two.", "Spin–orbit coupling is left out.", "In r²SCAN, the added resistivity at 1e20 per cm³ changes by 1.3% without the finest mesh of wavevectors, by relaxation times.", "The pure crystal's band gap closes, or nearly so, at Γ in PBEsol. The supercells' k-points avoid Γ, and have a gap.", "The pure crystal's own force constants and scattering rates were calculated once beforehand, in 258 core-hours, which the runs below leave out.", "VASP prints its BRMIX warning once in a charged cell's first, rough run, since that starts from neutral atoms' density. That one is harmless."]}, "run_times": ["r²SCAN relaxation in VASP, 3 runs (64 to 216 atoms): 364 to 1,778 s each on 32 vCPUs (AMD EPYC, Intel Xeon).", "r²SCAN relaxation in VASP (64 atoms): 79 s on 16 vCPUs (AMD EPYC).", "r²SCAN force constants in VASP (64 atoms): 928 s on 16 vCPUs (AMD EPYC).", "the change in the force constants, and the supercell's stability, 4 runs: 1 to 2 s each on 4 vCPUs (AMD EPYC, Intel Xeon).", "r²SCAN force constants in VASP, 3 runs (216 atoms): 1,963 to 2,478 s each on 32 vCPUs (AMD EPYC).", "the T-matrix, and the Boltzmann equation in phono3py, 3 runs: 319 to 439 s each on 16 vCPUs (AMD EPYC, Intel Xeon).", "the scattering's phase shifts, for any resonances, 3 runs: 61 to 67 s each on 16 vCPUs (AMD EPYC).", "HSE06 relaxation in VASP (64 atoms): 657 s on 16 vCPUs (AMD EPYC).", "HSE06 force constants in VASP (64 atoms): 2,774 s on 16 vCPUs (AMD EPYC).", "PBEsol relaxation in VASP (64 atoms): 116 s on 16 vCPUs (AMD EPYC).", "PBEsol force constants in VASP (64 atoms): 302 s on 16 vCPUs (AMD EPYC)."]}